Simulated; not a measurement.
{"formula": "Si2CN4", "space_group": "Aea2", "property": "a dopant's or impurity's charge states, levels and formation energy", "of": {"defect": "Gd on C's site"}, "series": ["Guests on C's site in Si2CN4 (Aea2)", "Gd on C's site in different crystals"], "results": {"r²SCAN": {"method": {"name": "r²SCAN supercell at one k-point, searched from several starting structures in PBEsol, corrected for its size, and set against HSE06's band edges, with the energies of the states that are stable or nearly so from a larger supercell of 168 atoms, with the 4f electrons of Gd held in the core, as many as Gd³⁺ has", "program": "VASP 6.6.1 for the supercells and the alignment of the band edges, and our DFT code for the host's permittivities, gap in HSE06 and competing phases, with our own scripts for the search, the relaxations and the size correction", "known_error": "As it's run here, 23 levels of single acceptors were 0.20 eV from measured ones on average, or 48% of their mean depth, and mostly too deep. It gave no value for 1 more, which may be the harder ones. The tests of the method as it's run here weren't blind: the calculation, and our rules for which values count, were refined after results on those cases had been seen, though nothing was fitted to them. With earlier builds and no larger supercell, a blind test missed our pass mark on 15 acceptors, whose depths were 0.20 eV from measured ones on average (75% of the mean depth), and mostly too large. Any level at which the 4f shell of Gd gains or loses an electron is missing, and so is any charge that needs one. Formation energies were checked only for 8 interstitial 3d metals in Si, and were 0.43 eV (16%) from measured ones on average, and mostly too low.", "formation_energies": "They are VASP's, all raised by 0.12 eV, which is our DFT code's difference from it on single points at a charge of −1, each with its own elements. That is because VASP's PAW files here are lighter. At a charge of +1 the shifted energy still lies about 0.10 eV below our DFT code's."}, "values": {"host_band_gap_in_HSE06_eV": 5.77, "stable_charges": [3, 2, 1, 0, -1], "further_charges_may_be_stable": true, "transition_levels": [{"charges": "+3/+2", "above_valence_band_eV": 1.12, "below_conduction_band_eV": 4.65}, {"charges": "+2/+1", "above_valence_band_eV": 1.66, "below_conduction_band_eV": 4.11}, {"charges": "+1/0", "above_valence_band_eV": 1.78, "below_conduction_band_eV": 3.99}, {"charges": "0/-1", "above_valence_band_eV": 2.77, "below_conduction_band_eV": 3.0}], "formation_energy_with_fermi_level_at_valence_band_top_eV": {"+3": 1.04, "+2": 2.16, "+1": 3.82, "0": 5.6, "-1": 8.37}, "formation_energy_with_fermi_level_in_mid_gap_eV": null, "growth_for_these_energies": {"chemical_potentials_from_elements_at_0_K_eV": {"Gd": -4.99, "C": 0.0}, "in_equilibrium_with": ["the phases into which the crystal would decompose, in its place", "elemental C", "solid Gd₂(CN₂)₃ (structure by analogy)"]}, "unpaired_electrons_outside_4f_shells": {"+3": 0, "+2": 1, "+1": 0, "0": 1, "-1": 0}, "capture_of_a_carrier": {"charge_before": 0, "captures": "electron", "zero_phonon_line_eV": 3.0, "relaxation_energy_eV": 1.37, "mean_phonon_energy_meV": null, "huang_rhys_factor": null, "classical_barrier_to_nonradiative_capture_eV": null, "emission_peak_if_radiative_eV": 1.63, "emission_width_at_300_K_eV": null}}, "bader_charges": {"method": "Bader's partition of r²SCAN's density in our DFT code, on VASP's structures and spins, in units of e. They are usually much smaller than formal charges.", "by_the_cell's_charge": {"+3": {"guest": 2.0, "atom_that_it_replaces": 1.94, "nearest_neighbours": [{"element": "C", "count": 2, "mean_charge": 1.83, "in_the_perfect_crystal": 1.94}, {"element": "N", "count": 6, "mean_charge": -1.42, "in_the_perfect_crystal": -1.91}]}, "+2": {"guest": 2.02, "atom_that_it_replaces": 1.94, "nearest_neighbours": [{"element": "C", "count": 1, "mean_charge": 1.82, "in_the_perfect_crystal": 1.94}, {"element": "N", "count": 6, "mean_charge": -1.62, "in_the_perfect_crystal": -1.91}]}, "+1": {"guest": 1.97, "atom_that_it_replaces": 1.94, "nearest_neighbours": [{"element": "N", "count": 5, "mean_charge": -1.72, "in_the_perfect_crystal": -1.93}]}, "0": {"guest": 1.93, "atom_that_it_replaces": 1.94, "nearest_neighbours": [{"element": "N", "count": 2, "mean_charge": -1.72, "in_the_perfect_crystal": -1.81}]}, "−1": {"guest": 1.97, "atom_that_it_replaces": 1.94, "nearest_neighbours": [{"element": "N", "count": 2, "mean_charge": -2.11, "in_the_perfect_crystal": -1.81}]}}}, "second_code": {"method": "Our DFT code repeated the stable states in r²SCAN as single points on VASP's structures and spins, with its own PAW files and its own energies of the elements. It then searched each for a lower electronic state, with the spin free and the atoms held. The structures, the band edges, any change in a larger supercell and any hydrogen-like estimate are taken from the first calculation, so those aren't checked.", "levels_above_valence_band": {"(+3/+2)": {"VASP_eV": 1.12, "dft_eV": 1.25, "difference_as_percent_of_the_gap": 2.2}, "(+2/+1)": {"VASP_eV": 1.66, "dft_eV": 1.7, "difference_as_percent_of_the_gap": 0.7}, "(+1/0)": {"VASP_eV": 1.78, "dft_eV": 1.72, "difference_as_percent_of_the_gap": -1.0}, "(0/−1)": {"VASP_eV": 2.77, "dft_eV": 2.73, "difference_as_percent_of_the_gap": -0.8}}, "search_by_charge": {"+3": "It found no state more than 0.05 eV lower.", "+2": "It found no state more than 0.05 eV lower.", "+1": "It found no state more than 0.05 eV lower.", "0": "It found no state more than 0.05 eV lower.", "−1": "It found no state more than 0.05 eV lower."}}, "g0w0": {"method": "Our DFT code ran G₀W₀ from r²SCAN, without spin–orbit coupling, on the host's own cell, with a k-mesh of 3×3×3, and on the defect's closed shells, with the supercell's 84 sites and one k-point. A closed shell's quasiparticle gives the level with the atoms held, and our own code corrects that for the cell's size, taking its charge as a point. VASP's energy of the relaxation that follows is added where an electron leaves, and subtracted where one arrives. A level that takes several electrons at once is the mean of its steps. These levels weren't converged in the cell's size or checked against measurements, and a d or f level can depend strongly on the functional from which G₀W₀ starts.", "host's_gap_eV": 7.07, "levels": {"(+3/+2)": {"r²SCAN's_level_as_percent_of_HSE06's_gap": 19, "doubt": "Our DFT code warned of this quasiparticle, or it mixes several of r²SCAN's orbitals.", "G₀W₀'s_level_above_its_valence_band_eV": 1.71, "as_percent_of_its_gap": 24, "steps": [{"from_charge": 3, "to_charge": 2, "G₀W₀'s_level_with_the_atoms_held_eV": 2.89, "r²SCAN's_relaxation_energy_eV": 1.08, "change_in_a_larger_supercell_eV": -0.1}]}, "(+2/+1)": {"r²SCAN's_level_as_percent_of_HSE06's_gap": 29, "G₀W₀'s_level_above_its_valence_band_eV": 2.28, "as_percent_of_its_gap": 32, "steps": [{"from_charge": 1, "to_charge": 2, "G₀W₀'s_level_with_the_atoms_held_eV": 1.22, "r²SCAN's_relaxation_energy_eV": 1.11, "change_in_a_larger_supercell_eV": -0.04}]}, "(+1/0)": {"r²SCAN's_level_as_percent_of_HSE06's_gap": 31, "G₀W₀'s_level_above_its_valence_band_eV": 2.58, "as_percent_of_its_gap": 37, "steps": [{"from_charge": 1, "to_charge": 0, "G₀W₀'s_level_with_the_atoms_held_eV": 5.73, "r²SCAN's_relaxation_energy_eV": 3.17, "change_in_a_larger_supercell_eV": 0.02}]}, "(0/−1)": {"r²SCAN's_level_as_percent_of_HSE06's_gap": 48, "G₀W₀'s_level_above_its_valence_band_eV": 3.2, "as_percent_of_its_gap": 45, "steps": [{"from_charge": -1, "to_charge": 0, "G₀W₀'s_level_with_the_atoms_held_eV": 2.19, "r²SCAN's_relaxation_energy_eV": 0.97, "change_in_a_larger_supercell_eV": 0.04}]}}}}, "HSE06": {"method": {"name": "HSE06 supercell at one k-point, with the atoms relaxed from where r²SCAN left them after a search in PBEsol, and also from where the other hybrid did, and from its own state with a further hole, and corrected for its size, with r²SCAN's changes of energy in a larger supercell of 168 atoms, with the 4f electrons of Gd held in the core, as many as Gd³⁺ has", "program": "Our DFT code, after the semilocal runs in VASP 6.6.1, with our own scripts for the search, the relaxations and the size correction", "known_error": "As it's run here, 22 levels of single acceptors were 0.12 eV from measured ones on average, or 29% of their mean depth. It gave no value for 2 more, which may be the harder ones. The tests of the method as it's run here weren't blind: the calculation, and our rules for which values count, were refined after results on those cases had been seen, though nothing was fitted to them. Any level at which the 4f shell of Gd gains or loses an electron is missing, and so is any charge that needs one."}, "values": {"host_band_gap_eV": 5.78, "stable_charges": [3, 2, 1, 0, -1], "further_charges_may_be_stable": true, "transition_levels": [{"charges": "+3/+2", "above_valence_band_eV": 1.26, "below_conduction_band_eV": 4.52}, {"charges": "+2/+1", "above_valence_band_eV": 1.67, "below_conduction_band_eV": 4.12}, {"charges": "+1/0", "above_valence_band_eV": 1.88, "below_conduction_band_eV": 3.91}, {"charges": "0/-1", "above_valence_band_eV": 2.53, "below_conduction_band_eV": 3.25}], "capture_of_a_carrier": {"charge_before": 0, "captures": "electron", "zero_phonon_line_eV": 3.25, "relaxation_energy_eV": 1.62, "mean_phonon_energy_meV": null, "huang_rhys_factor": null, "classical_barrier_to_nonradiative_capture_eV": null, "emission_peak_if_radiative_eV": 1.64, "emission_width_at_300_K_eV": null}}}, "DD-RSH-CAM": {"method": {"name": "DD-RSH-CAM supercell at one k-point, with the atoms relaxed from where r²SCAN left them after a search in PBEsol, and also from where the other hybrid did, and from its own state with a further hole, and corrected for its size, with r²SCAN's changes of energy in a larger supercell of 168 atoms, with the 4f electrons of Gd held in the core, as many as Gd³⁺ has", "program": "Our DFT code, after the semilocal runs in VASP 6.6.1, with our own scripts for the search, the relaxations and the size correction", "known_error": "As it's run here, 20 levels of single acceptors were 0.53 eV from measured ones on average, or 122% of their mean depth, and mostly too deep. We count that as a miss. It gave no value for 4 more, which may be the harder ones. The tests of the method as it's run here weren't blind: the calculation, and our rules for which values count, were refined after results on those cases had been seen, though nothing was fitted to them. Any level at which the 4f shell of Gd gains or loses an electron is missing, and so is any charge that needs one."}, "values": {"host_band_gap_eV": 7.46, "stable_charges": [3, 1, 0, -1], "further_charges_may_be_stable": true, "transition_levels": [{"charges": "+3/+1", "above_valence_band_eV": 2.31, "below_conduction_band_eV": 5.15}, {"charges": "+1/0", "above_valence_band_eV": 2.99, "below_conduction_band_eV": 4.46}, {"charges": "0/-1", "above_valence_band_eV": 3.71, "below_conduction_band_eV": 3.75}], "capture_of_a_carrier": {"charge_before": 0, "captures": "electron", "zero_phonon_line_eV": 3.75, "relaxation_energy_eV": 1.65, "mean_phonon_energy_meV": null, "huang_rhys_factor": null, "classical_barrier_to_nonradiative_capture_eV": null, "emission_peak_if_radiative_eV": 2.1, "emission_width_at_300_K_eV": null}}}}, "agreement": "The functionals r²SCAN, HSE06 and DD-RSH-CAM agree that this defect can turn positive (a donor level) or negative (an acceptor level), but not on its charges: in r²SCAN and HSE06 it is stable at a charge of +3, +2, +1, 0 and −1; in DD-RSH-CAM at +3, +1, 0 and −1. A level counts here however deep it is, and needn't dope the crystal. Further charges may be stable in each. Of the levels that can be compared, (+1/0) differs most: r²SCAN, HSE06 and DD-RSH-CAM put it 31%, 33% and 40% of the way up their gaps, and differ by 9% of the gap. These results aren't independent: the hybrids start from r²SCAN's structures and spins, from each other's, or from their own with a further hole, and try no other charge, and r²SCAN takes HSE06's band edges. At a charge of +1 their spins differ, with a net moment of 0 μB in r²SCAN, 0 μB in HSE06 and 2 μB in DD-RSH-CAM.", "explaining_quantities": {"about": "These are for the first supercell, and the charges that came out stable, except those whose energy is only an estimate. Each functional relaxes from the last one's structure, and stops once it's predicted to gain under 8 meV more (16 in r²SCAN, after its first step), so distances may be a few hundredths of an Å off its own minimum, or still the last one's. One k-point can split bonds that should be equal, by as much as 6% for a soft centre in a narrow gap, and so a splitting of that size doesn't show a real distortion. A guest's move off its site may be false too. Orbitals are Kohn–Sham ones at the supercell's one k-point, which misses the band edges, and count from that functional's own valence-band top with no correction for the cell's charge, so they aren't transition levels. The nearest atoms needn't all be bonded.", "host_band_edges_on_r²SCAN's_structure_with_the_mean_potentials_aligned": {"r²SCAN": {"valence_band_top_eV": 0.0, "conduction_band_bottom_eV": 4.94}, "HSE06": {"valence_band_top_eV": -0.61, "conduction_band_bottom_eV": 5.17}}, "host_static_permittivity_in_r²SCAN_principal_values": [5.0, 5.1, 8.9], "r²SCAN": {"moments_and_shares": "within VASP's atomic spheres", "nearest_atoms_of_the_replaced_atom_Å": {"N": [1.21, 1.21]}, "by_charge": {"+3": {"nearest_atoms_Å": {"N": [2.36, 2.43, 2.51, 2.53, 2.55, 2.62], "C": [2.66, 2.85]}, "guest_off_its_site_Å": 2.24, "largest_move_of_a_host_atom_Å": 1.22, "the_cell's_moment_μB": 0, "highest_filled_orbital": {"eV": 0.49, "percent_on_the_guest": 28}, "lowest_empty_orbital": {"eV": 2.38, "percent_on_the_guest": 17}}, "+2": {"nearest_atoms_Å": {"N": [2.21, 2.35, 2.48, 2.55, 2.57, 2.58], "C": [2.65, 2.74]}, "guest_off_its_site_Å": 2.45, "largest_move_of_a_host_atom_Å": 0.81, "the_cell's_moment_μB": 1, "moment_on_the_guest_μB": -0.01, "highest_filled_orbital": {"eV": 0.73, "percent_on_the_guest": 4}, "lowest_empty_orbital": {"eV": 2.37, "percent_on_the_guest": 16}}, "+1": {"nearest_atoms_Å": {"N": [2.17, 2.2, 2.53, 2.63, 2.64, 2.68], "C": [2.69]}, "guest_off_its_site_Å": 2.33, "largest_move_of_a_host_atom_Å": 0.72, "the_cell's_moment_μB": 0, "highest_filled_orbital": {"eV": 1.47, "percent_on_the_guest": 8}, "lowest_empty_orbital": {"eV": 4.16, "percent_on_the_guest": 39}}, "0": {"nearest_atoms_Å": {"N": [2.06, 2.09]}, "guest_off_its_site_Å": 1.78, "largest_move_of_a_host_atom_Å": 0.54, "the_cell's_moment_μB": 1, "moment_on_the_guest_μB": -0.08, "highest_filled_orbital": {"eV": 1.32, "percent_on_the_guest": 21}, "lowest_empty_orbital": {"eV": 2.7, "percent_on_the_guest": 4}}, "-1": {"nearest_atoms_Å": {"N": [2.04, 2.26, 2.55]}, "guest_off_its_site_Å": 1.88, "largest_move_of_a_host_atom_Å": 1.56, "the_cell's_moment_μB": 0, "highest_filled_orbital": {"eV": 1.46, "percent_on_the_guest": 13}, "lowest_empty_orbital": {"eV": 4.51, "percent_on_the_guest": 21}}}}, "HSE06": {"moments_and_shares": "Hirshfeld's and Voronoi's, in our DFT code", "nearest_atoms_of_the_replaced_atom_Å": {"N": [1.2, 1.2]}, "by_charge": {"+3": {"nearest_atoms_Å": {"N": [2.35, 2.45, 2.51, 2.53, 2.54, 2.6], "C": [2.64, 2.84]}, "guest_off_its_site_Å": 2.25, "largest_move_of_a_host_atom_Å": 1.19, "the_cell's_moment_μB": 0, "highest_filled_orbital": {"eV": 0.81, "percent_on_the_guest": 14}, "lowest_empty_orbital": {"eV": 3.52, "percent_on_the_guest": 16}}, "+2": {"nearest_atoms_Å": {"N": [2.22, 2.34, 2.49, 2.54, 2.56, 2.57], "C": [2.64, 2.73]}, "guest_off_its_site_Å": 2.45, "largest_move_of_a_host_atom_Å": 0.8, "the_cell's_moment_μB": 1, "moment_on_the_guest_μB": 0.02, "highest_filled_orbital": {"eV": 0.76, "percent_on_the_guest": 2}, "lowest_empty_orbital": {"eV": 3.42, "percent_on_the_guest": 10}}, "+1": {"nearest_atoms_Å": {"N": [2.18, 2.2, 2.52, 2.62, 2.62, 2.67], "C": [2.67]}, "guest_off_its_site_Å": 2.34, "largest_move_of_a_host_atom_Å": 0.72, "the_cell's_moment_μB": 0, "highest_filled_orbital": {"eV": 1.56, "percent_on_the_guest": 4}, "lowest_empty_orbital": {"eV": 5.1, "percent_on_the_guest": 22}}, "0": {"nearest_atoms_Å": {"N": [2.02, 2.15]}, "guest_off_its_site_Å": 1.77, "largest_move_of_a_host_atom_Å": 0.58, "the_cell's_moment_μB": 1, "moment_on_the_guest_μB": -0.01, "highest_filled_orbital": {"eV": 1.43, "percent_on_the_guest": 8}, "lowest_empty_orbital": {"eV": 3.69, "percent_on_the_guest": 3}}, "-1": {"nearest_atoms_Å": {"N": [2.02, 2.25]}, "guest_off_its_site_Å": 1.84, "largest_move_of_a_host_atom_Å": 1.55, "the_cell's_moment_μB": 0, "highest_filled_orbital": {"eV": 1.34, "percent_on_the_guest": 5}, "lowest_empty_orbital": {"eV": 5.47, "percent_on_the_guest": 11}}}}, "DD-RSH-CAM": {"moments_and_shares": "Hirshfeld's and Voronoi's, in our DFT code", "nearest_atoms_of_the_replaced_atom_Å": {"N": [1.19, 1.19]}, "by_charge": {"+3": {"nearest_atoms_Å": {"N": [2.27, 2.41, 2.5, 2.58, 2.64, 2.74], "C": [2.63, 2.83]}, "guest_off_its_site_Å": 2.16, "largest_move_of_a_host_atom_Å": 1.28, "the_cell's_moment_μB": 0, "highest_filled_orbital": {"eV": 1.52, "percent_on_the_guest": 16}, "lowest_empty_orbital": {"eV": 5.75, "percent_on_the_guest": 29}}, "+1": {"nearest_atoms_Å": {"N": [2.16, 2.17, 2.59, 2.63]}, "guest_off_its_site_Å": 1.89, "largest_move_of_a_host_atom_Å": 0.49, "the_cell's_moment_μB": 2, "moment_on_the_guest_μB": 0.07, "highest_filled_orbital": {"eV": 0.32, "percent_on_the_guest": 5}, "lowest_empty_orbital": {"eV": 4.65, "percent_on_the_guest": 15}}, "0": {"nearest_atoms_Å": {"N": [1.98, 2.18]}, "guest_off_its_site_Å": 1.74, "largest_move_of_a_host_atom_Å": 0.58, "the_cell's_moment_μB": 1, "moment_on_the_guest_μB": 0.0, "highest_filled_orbital": {"eV": 1.52, "percent_on_the_guest": 7}, "lowest_empty_orbital": {"eV": 5.76, "percent_on_the_guest": 6}}, "-1": {"nearest_atoms_Å": {"N": [2.01, 2.27]}, "guest_off_its_site_Å": 1.78, "largest_move_of_a_host_atom_Å": 1.51, "the_cell's_moment_μB": 0, "highest_filled_orbital": {"eV": 1.45, "percent_on_the_guest": 4}, "lowest_empty_orbital": {"eV": 7.21, "percent_on_the_guest": 8}}}}}, "structure": {"host": {"relaxed_in": "r²SCAN", "relaxed_by": "our DFT code", "cell": {"a": 5.467, "b": 13.926, "c": 4.85}, "sites": [["Si", "8b", 0.097, 0.2023, 0], ["C", "4a", 0, 0, 0.0491], ["N", "8b", 0.0282, 0.0856, 0.0553], ["N", "8b", 0.1257, 0.228, 0.6543]], "starting_structure": "a calculated one from the Materials Project"}, "defect_in_r²SCAN": {"supercell_vectors_Å": [[10.935, 0.0, 0.0], [5.467, -6.963, -7.274], [5.467, 6.963, -7.274]], "the_16_nearest_atoms_from_the_guest_by_charge_Å": {"+3": [["N", 0.02, -1.54, 1.78], ["N", 2.39, 0.37, -0.23], ["N", -2.43, 0.58, -0.25], ["N", 0.28, 0.53, -2.46], ["N", 0.82, 2.41, 0.18], ["N", 0.28, -0.64, 2.53], ["C", -2.55, -0.64, -0.33], ["C", 0.18, -0.67, -2.77], ["N", -2.31, -1.82, -0.32], ["Si", 0.75, 2.21, 1.9], ["C", 2.93, -0.75, -0.28], ["Si", 2.41, 2.09, -0.56], ["N", 0.05, -1.85, -2.83], ["Si", -0.33, 3.56, -0.56], ["N", -1.83, 3.18, 0.21], ["Si", 0.75, 2.15, -2.95]], "+2": [["N", -0.13, 1.14, 1.89], ["N", -0.32, -0.14, 2.32], ["N", -2.44, -0.45, -0.14], ["N", 2.45, -0.69, -0.01], ["N", -0.82, -2.4, 0.43], ["N", -0.37, -0.64, -2.47], ["C", 2.6, 0.53, -0.12], ["C", -0.23, 0.56, -2.67], ["N", 2.4, 1.71, -0.18], ["Si", -0.71, -1.91, 2.18], ["C", -2.99, 0.66, -0.1], ["N", -0.05, 1.74, -2.57], ["Si", -2.41, -2.18, -0.32], ["N", 0.38, 3.5, 0.44], ["Si", 0.28, -3.62, -0.28], ["Si", -0.81, -2.3, -2.75]], "+1": [["N", -0.22, 1.13, 1.84], ["N", -0.17, -0.31, 2.17], ["N", -2.46, -0.55, -0.24], ["N", 2.51, -0.77, -0.14], ["N", -0.8, -2.49, 0.35], ["N", -0.35, -0.74, -2.55], ["C", 2.64, 0.44, -0.24], ["C", -0.21, 0.45, -2.75], ["Si", -0.68, -1.94, 2.11], ["N", 2.49, 1.63, -0.3], ["C", -3.0, 0.55, -0.19], ["N", -0.03, 1.64, -2.67], ["Si", -2.38, -2.28, -0.4], ["N", 0.4, 3.38, 0.34], ["Si", 0.21, 2.81, 2.04], ["Si", 0.29, -3.7, -0.36]], "0": [["N", 0.26, -1.39, -1.5], ["N", -0.22, 1.36, -1.56], ["N", 2.31, 1.05, 0.58], ["N", -2.27, -1.2, 0.63], ["C", -2.71, -0.07, 0.67], ["C", 2.83, -0.06, 0.62], ["C", 0.08, -0.07, 3.03], ["N", 0.16, 1.14, 2.97], ["N", -2.95, 1.11, 0.74], ["N", -0.01, -1.27, 3.0], ["N", 0.72, 3.15, 1.14], ["Si", 0.51, 2.78, -2.0], ["Si", -0.38, -2.84, -1.99], ["N", 3.2, -1.2, 0.71], ["N", -0.59, -3.27, 1.15], ["Si", 2.22, 2.77, 0.37]], "-1": [["N", -1.89, -0.76, -0.21], ["N", -0.38, 2.16, 0.56], ["N", 1.03, -0.73, 2.22], ["N", 1.02, -0.75, -2.38], ["C", 1.0, 0.46, -2.61], ["C", 0.92, 0.43, 2.65], ["N", 1.52, -2.62, 0.37], ["N", 0.91, 1.65, -2.62], ["Si", -2.37, -2.3, -0.4], ["N", 0.73, 1.58, 2.89], ["Si", 1.44, -2.38, 2.1], ["N", 3.45, -0.76, -0.11], ["N", -1.19, -3.44, 0.36], ["Si", -1.02, 3.52, -0.25], ["C", 3.66, 0.43, -0.13], ["Si", 0.26, 3.18, 1.88]]}}}, "notes": {"on all the methods": ["Charges from +3 to −1 were calculated, in a supercell of 84 atoms whose images lie 10.9 Å apart. There, at one mean-value k-point, away from Γ, VASP relaxed 93 defect structures with PBEsol, and then, with r²SCAN, the best at each charge that the defect held. A relaxation stops, often at its first step in the second functional, once it is predicted to gain under 4 meV more in the first or 8 meV in the second (16 after its first step), and that gain is counted. One that runs out of steps may have up to 50 meV left. The size correction (after Kumagai and Oba) uses a static permittivity of 5.0 to 8.9 by axis. Of the structures in PBEsol, 60 began from random distortions, at charges of +3, +2, +1, 0 and −1. Where PBEsol left other forms near the best there, the lowest few were relaxed in r²SCAN too. Last, five in PBEsol began from the best structure of a nearby charge. That stage, with its finds carried to nearby charges, lowered the first supercell's own state by 0.16 eV at +3 and 0.60 eV at −1. Since the first supercell's size can decide between close structures, one more of them, at a charge of +3, was relaxed in r²SCAN in a larger one too. No clearly lower state came of that.", "Only the nearest neighbours are listed, so longer bonds may be left out.", "Every value leaves out spin–orbit coupling, which in r²SCAN hardly changes the host's gap.", "The host was relaxed with its symmetry kept. On a coarser k-mesh that both codes took, VASP's gap with the supercell's PAW files differs from our DFT code's in HSE06 by +0.001 eV (+0.0%), and in DD-RSH-CAM by +0.026 eV (+0.4%).", "DD-RSH-CAM's share of exact exchange comes from the electronic permittivity in r²SCAN, and wasn't made self-consistent. Fitted to the screening in the random-phase approximation on r²SCAN's bands, its inverse range is 1.31 Å⁻¹.", "The search can still miss a lower structure. In 91 settled defects of a random sample, twelve further random starting structures at each charge that they held lowered the least energy at some Fermi level by over 0.1 eV in 11, in r²SCAN's first supercell. The median of those falls was 0.4 eV (17% of the gap), and the largest 1.9 eV. Counting unstable charges too, 27 of 424 states fell by over 0.1 eV. This record's values include no such further random structures.", "At a charge of +3, the stage with random starts replaced the search's earlier state, for a gain of under 0.5 eV. That earlier state may not have gone on to any larger supercell or hybrid, where it could be the lower. ", "To scale any error here, 0.1 eV is 1.7% of this crystal's gap in HSE06. The tests and other runs of ours that the methods' notes cite mostly used earlier builds of the programs."], "on r²SCAN": ["Aligned by the mean electrostatic potential, HSE06's valence-band top lies 0.61 eV below r²SCAN's, and its conduction-band bottom 0.23 eV above r²SCAN's, whose gap is 4.94 eV with the supercell's settings. Unless it is said below, a deep level stays put while those edges move, so its depth changes by that edge's shift.", "With r²SCAN, VASP also relaxed the states that are stable or nearly so in a larger supercell, of 168 atoms whose images lie 13.9 Å apart, and corrected them likewise. That changed their energies by +0.15 eV at +3, +0.05 eV at +2, +0.01 eV at +1, +0.03 eV at 0 and +0.07 eV at −1. The results include those changes, while the structures and the relaxation that follows a capture are the first cell's. Any other charge takes the change of the nearest one that was repeated. Counting from the valence-band top, the first cell alone gave (+3/+2) at 1.23 eV; (+2/+1) at 1.70 eV; (+1/0) at 1.76 eV; (0/−1) at 2.73 eV. A still larger cell might move (+3/+2) by up to as much again, either way.", "At a charge of −1, it has 2 N at 2.04 to 2.26 Å, where C had 2 N at 1.20 Å, and lies 1.9 Å off the site, and one N atom has moved 1.6 Å away from the defect's site. At a charge of 0, with one unpaired electron and 79% of the atoms' spin on two N, it has 2 N at 2.08 Å, where C had 2 N at 1.20 Å, and lies 1.8 Å off the site. At a charge of +1, it has 5 N at 2.17 to 2.64 Å, where C had 2 N at 1.20 Å, and lies 2.3 Å off the site, and one N atom has moved 0.7 Å towards the defect's site, and two N have formed a bond of 1.48 Å. At a charge of +2, with one unpaired electron and 88% of the atoms' spin on two N, it has 6 N at 2.21 to 2.58 Å and 1 C at 2.65 Å, where C had 2 N at 1.20 Å, and lies 2.4 Å off the site, and one N atom has moved 0.8 Å off its site, and two N have formed a bond of 1.37 Å. At a charge of +3, it has 6 N at 2.36 to 2.62 Å and 2 C at 2.66 to 2.85 Å, where C had 2 N at 1.20 Å, and lies 2.2 Å off the site, and one N atom has moved 1.2 Å towards the defect's site, and two N have formed a bond of 1.20 Å.", "By these energies the crystal can't form from N₂ at 1000 K and 1 bar (−1.03 eV for N), so, of the growths that its competing phases allow, the one that needs the least of that gas is taken, whether or not it is the best. These energies put the crystal 82 meV per atom above its competing phases of other formulas, so it is taken as level with them, which narrows the chemical potentials' range or fixes them.", "At a charge of 0 the defect can capture an electron from the conduction-band bottom, which frees 3.00 eV. The atoms then rearrange, by 22.0 amu^½ Å in mass-weighted distance, and give 1.37 eV to phonons, so the emission peaks at 1.63 eV. Of that relaxation, 0.34 eV is the correction for the cell's size, mostly for the ions' polarisation beyond it. The motion and its forces are only those within the cell. An atom moves by 1.5 Å or more, even to the nearest copy of the final structure. Any error in HSE06's gap passes into these energies. So this capture's relaxation probably includes a step from one well to another, which one pair of parabolas doesn't describe, and no phonon energy, Huang–Rhys factor, barrier or width is given. This isn't the light of a transition within Gd's own d or f shells, which wasn't calculated. The electron is taken from its band's edge, though by this method it first traps itself in this crystal, by 1.38 eV, which would lower the zero-phonon line by as much. In our tests of an earlier version of this method in GaN, emission peaks were 0.15 to 0.9 eV too low, or 4 to 26% of its gap.", "The 4f electrons of Gd are held in the core, so any band edge, level or trapping that they would bring is left out. The search stops at a charge of −1, though the defect may have room for more electrons. So a level may be missing, and the formation energy too high where the Fermi level is high.", "These numbers aren't settled, and are only for information. In mid-gap the formation energy came out at 5.49 eV.", "No growth is in equilibrium with so unstable a crystal. ", "The supercell's shape and volume were held, and the strain around this Gd reaches its images, so the formation energies may be too high or too low.", "The size correction reaches 2.8 eV in the first supercell, so the energy at a charge of +3 is less sure. The charge +1 is stable by only 0.06 eV, which is within this method's error, so it may not be stable at all. HSE06 often makes so wide a gap too narrow, by a few tenths of an eV or, in the widest, by over 2 eV, so levels may lie further from one edge or both than is given, and one just inside the true gap may be missed. The edges' error also passes into the formation energies of charged states, and of those with a shallow or localised carrier.", "The chemical potentials rest on energies at 0 K in r²SCAN, by our DFT code, of the elements, the host and any competing phases, each relaxed within its symmetry and searched for lower magnetic states in small cells. Those phases were picked from lists of known and predicted crystals by earlier calculations and learned potentials' estimates, so one may have been missed. Unmeasured cells that seem to be only the host with a little of the guest weren't counted.", "The formation energy depends only on the difference between the two chemical potentials, and other pairs may give the same.", "The potentials depend on a compound of which our lists have no measured structure. If it isn't really so stable, the defect would usually cost less.", "In our DFT code's runs too the 4f electrons of Gd were held in the core, which can put a potential that is counted from the metal some tenths of an eV off.", "At a charge of +1, +2 and +3 it has moved so far that it is really an interstitial beside a vacancy.", "This Gd has no valence electron left to give once the defect's charge is −1, so at +1 and +3 the further holes are on the host's atoms."], "on HSE06": ["Our DFT code then relaxed the perfect cell and seven of the defect's structures in HSE06, on the same lattice. The perfect cell's atoms moved by up to 0.01 Å, which gained 0.07 eV, and the defect's structures were given the same moves beforehand. The valence-band top and the gap of 5.78 eV are HSE06's by our DFT code for the crystal's own cell, whose atoms were relaxed likewise, but on a k-mesh and with its symmetry kept. That widened the gap by 0.01 eV.", "At each structure's end our DFT code searched for a lower electronic state, with the net spin free. The atoms were held in that search, so it can miss a state that is lower only once they have moved. For the states that count it found none more than 0.03 eV lower.", "At a charge of +3 the defect was also relaxed from the structure and spin that it first had in DD-RSH-CAM, which gave no clearly lower state that it holds tightly. At a charge of +1 the defect was also relaxed from this hybrid's state at a charge of 0, with a further hole put on another N nearby, which gave no clearly lower state with that hole trapped.", "With r²SCAN, VASP also relaxed the states that are stable or nearly so in a larger supercell, of 168 atoms whose images lie 13.9 Å apart, and corrected them likewise. That changed their energies by +0.15 eV at +3, +0.05 eV at +2, +0.01 eV at +1, +0.03 eV at 0 and +0.07 eV at −1. HSE06 wasn't run in that cell, and its energies at those charges are given the same changes. A still larger cell might move a level by up to as much again, either way. Any other charge takes the change of the nearest one that was repeated.", "As the Fermi level rises through the gap, the defect's charge goes from +3 to +2, then +1, then 0, then −1. (+3/+2) lies 1.26 eV above the valence-band top and 4.52 eV below the conduction-band bottom. (+2/+1) lies 1.67 eV above the valence-band top and 4.12 eV below the conduction-band bottom. (+1/0) lies 1.88 eV above the valence-band top and 3.91 eV below the conduction-band bottom. (0/−1) lies 2.53 eV above the valence-band top and 3.25 eV below the conduction-band bottom.", "Counting from the valence-band top, the study from r²SCAN's energies, in HSE06's gap of 5.77 eV on r²SCAN's structure, has (+3/+2) at 1.12 eV; (+2/+1) at 1.66 eV; (+1/0) at 1.78 eV; (0/−1) at 2.77 eV.", "At a charge of −1, it has 2 N at 2.02 to 2.25 Å, where C had 2 N at 1.20 Å, and lies 1.8 Å off the site, and one N atom has moved 1.5 Å away from the defect's site. At a charge of 0, with one unpaired electron and 63% of the atoms' spin on one N, it has 2 N at 2.02 to 2.15 Å, where C had 2 N at 1.20 Å, and lies 1.8 Å off the site. At a charge of +1, it has 5 N at 2.18 to 2.62 Å, where C had 2 N at 1.20 Å, and lies 2.3 Å off the site, and one N atom has moved 0.7 Å towards the defect's site, and two N have formed a bond of 1.47 Å. At a charge of +2, with one unpaired electron and 80% of the atoms' spin on two N, it has 6 N at 2.22 to 2.57 Å and 1 C at 2.64 Å, where C had 2 N at 1.20 Å, and lies 2.4 Å off the site, and one N atom has moved 0.8 Å off its site, and two N have formed a bond of 1.35 Å. At a charge of +3, it has 6 N at 2.35 to 2.60 Å and 2 C at 2.64 to 2.84 Å, where C had 2 N at 1.20 Å, and lies 2.2 Å off the site, and one N atom has moved 1.2 Å towards the defect's site, and two N have formed a bond of 1.18 Å.", "The defect's own relaxation in HSE06 gained 0.02 eV at +3, 0.02 eV at +2, 0.02 eV at +1, 0.04 eV at 0 and 0.04 eV at −1.", "At a charge of 0 the defect can capture an electron from the conduction-band bottom, which frees 3.25 eV. The atoms then rearrange, by 22.5 amu^½ Å in mass-weighted distance, and give 1.62 eV to phonons, so the emission peaks at 1.64 eV. Of that relaxation, 0.36 eV is the correction for the cell's size, mostly for the ions' polarisation beyond it. The motion and its forces are only those within the cell. An atom moves by 1.5 Å or more, even to the nearest copy of the final structure. Any error in HSE06's gap passes into these energies. So this capture's relaxation probably includes a step from one well to another, which one pair of parabolas doesn't describe, and no phonon energy, Huang–Rhys factor, barrier or width is given. This isn't the light of a transition within Gd's own d or f shells, which wasn't calculated. This hybrid's light, as it's calculated here, wasn't checked against measurement.", "The 4f electrons of Gd are held in the core, so any band edge, level or trapping that they would bring is left out. The search stops at a charge of −1, though the defect may have room for more electrons. So a level may be missing where the Fermi level is high.", "The charge +1 is stable by only 0.10 eV, which is within this method's error, so it may not be stable at all. HSE06 often makes so wide a gap too narrow, by a few tenths of an eV or, in the widest, by over 2 eV, so levels may lie further from one edge or both than is given, and one just inside the true gap may be missed.", "The search can miss holes that are trapped on separate anions, and the hybrid was given a further start for them only where its notes say so, on one choice of atoms. So a state with several holes may lie lower than any here, by some tenths of an eV or more, which would move or add levels on the valence band's side.", "At a charge of +1, +2 and +3 it has moved so far that it is really an interstitial beside a vacancy.", "This Gd has no valence electron left to give once the defect's charge is −1, so at +1 and +3 the further holes are on the host's atoms."], "on DD-RSH-CAM": ["Our DFT code then relaxed the perfect cell and seven of the defect's structures in DD-RSH-CAM, on the same lattice. The perfect cell's atoms moved by up to 0.05 Å, which gained 0.36 eV, and the defect's structures were given the same moves beforehand. The valence-band top and the gap of 7.46 eV are DD-RSH-CAM's by our DFT code for the crystal's own cell, whose atoms were relaxed likewise, but on a k-mesh and with its symmetry kept. That widened the gap by 0.04 eV. DD-RSH-CAM's share of exact exchange falls from 100% at short range to 30% at long range, which is the inverse of the crystal's electronic permittivity, and is half way between at 0.4 Å.", "At each structure's end our DFT code searched for a lower electronic state, with the net spin free. The atoms were held in that search, so it can miss a state that is lower only once they have moved. For the states that count it found none more than 0.03 eV lower.", "At a charge of +3 the defect was also relaxed from the structure and spin that it first had in HSE06, which gave no clearly lower state that it holds tightly. At a charge of +1 the defect was also relaxed from this hybrid's state at a charge of 0, with a further hole put on another N nearby, which gave the state that counts, whose gain on relaxing is from there. It takes the larger supercell's change at 0, whatever is said of its own charge.", "With r²SCAN, VASP also relaxed the states that are stable or nearly so in a larger supercell, of 168 atoms whose images lie 13.9 Å apart, and corrected them likewise. That changed their energies by +0.15 eV at +3, +0.05 eV at +2, +0.01 eV at +1, +0.03 eV at 0 and +0.07 eV at −1. DD-RSH-CAM wasn't run in that cell, and its energies at those charges are given the same changes. A still larger cell might move a level by up to as much again, either way. Any other charge takes the change of the nearest one that was repeated.", "As the Fermi level rises through the gap, the defect's charge goes from +3 to +1, then 0, then −1. (+3/+1) lies 2.31 eV above the valence-band top and 5.15 eV below the conduction-band bottom. It takes more than one electron at once (negative U), and there the charge +2 lies 0.51 eV higher. (+1/0) lies 2.99 eV above the valence-band top and 4.46 eV below the conduction-band bottom. (0/−1) lies 3.71 eV above the valence-band top and 3.75 eV below the conduction-band bottom.", "Counting from the valence-band top, the study from r²SCAN's energies, in HSE06's gap of 5.8 eV, has (+3/+2) at 1.12 eV; (+2/+1) at 1.66 eV; (+1/0) at 1.78 eV; (0/−1) at 2.77 eV. That puts (+3/+2) 4.65 eV, (+2/+1) 4.11 eV, (+1/0) 3.99 eV and (0/−1) 3.00 eV below HSE06's conduction-band bottom.", "At a charge of −1, it has 2 N at 2.01 to 2.27 Å, where C had 2 N at 1.19 Å, and lies 1.8 Å off the site, and one N atom has moved 1.5 Å away from the defect's site. At a charge of 0, with one unpaired electron and 75% of the atoms' spin on one N, it has 2 N at 1.98 to 2.18 Å, where C had 2 N at 1.19 Å, and lies 1.7 Å off the site. At a charge of +1, with two unpaired electrons and 80% of the atoms' spin on two N, it has 4 N at 2.16 to 2.63 Å, where C had 2 N at 1.19 Å, and lies 1.9 Å off the site. At a charge of +3, it has 6 N at 2.27 to 2.74 Å and 1 C at 2.63 Å, where C had 2 N at 1.19 Å, and lies 2.2 Å off the site, and one N atom has moved 1.3 Å towards the defect's site, and two N have formed a bond of 1.20 Å.", "The defect's own relaxation in DD-RSH-CAM gained 0.27 eV at +3, 0.13 eV at +2, 0.29 eV at +1, 0.30 eV at 0 and 0.23 eV at −1.", "At a charge of 0 the defect can capture an electron from the conduction-band bottom, which frees 3.75 eV. The atoms then rearrange, by 22.9 amu^½ Å in mass-weighted distance, and give 1.65 eV to phonons, so the emission peaks at 2.10 eV. Of that relaxation, 0.36 eV is the correction for the cell's size, mostly for the ions' polarisation beyond it. The motion and its forces are only those within the cell. An atom moves by 1.5 Å or more, even to the nearest copy of the final structure. Any error in DD-RSH-CAM's gap passes into these energies. So this capture's relaxation probably includes a step from one well to another, which one pair of parabolas doesn't describe, and no phonon energy, Huang–Rhys factor, barrier or width is given. This isn't the light of a transition within Gd's own d or f shells, which wasn't calculated. This hybrid's light, as it's calculated here, wasn't checked against measurement.", "The 4f electrons of Gd are held in the core, so any band edge, level or trapping that they would bring is left out. The search stops at a charge of −1, though the defect may have room for more electrons. So a level may be missing where the Fermi level is high.", "The search can miss holes that are trapped on separate anions, and the hybrid was given a further start for them only where its notes say so, on one choice of atoms. So a state with several holes may lie lower than any here, by some tenths of an eV or more, which would move or add levels on the valence band's side.", "A further hole began with its spin parallel to the others. ", "At a charge of +3 it has moved so far that it is really an interstitial beside a vacancy.", "This Gd has no valence electron left to give once the defect's charge is −1, so at +3 the further holes are on the host's atoms."]}, "run_times": ["HSE06 single point, with a search for lower states, in our DFT code, 2 runs (84 atoms): 248 to 262 s each on 8 vCPUs (AMD EPYC, Intel Xeon).", "HSE06 relaxation, with a search for lower states, in our DFT code, 9 runs (84 atoms): 236 to 4,459 s each on 8 vCPUs (AMD EPYC, Intel Xeon).", "HSE06 band edges of the host in our DFT code (14 atoms): 15 s on 16 vCPUs (AMD EPYC).", "HSE06 relaxation of the host's own cell in our DFT code (14 atoms): 46 s on 8 vCPUs (Intel Xeon).", "HSE06 band edges of the host in our DFT code (14 atoms): 40 s on 8 vCPUs (AMD EPYC).", "DD-RSH-CAM single point, with a search for lower states, in our DFT code, 2 runs (84 atoms): 148 to 283 s each on 8 vCPUs (AMD EPYC).", "DD-RSH-CAM relaxation, with a search for lower states, in our DFT code, 10 runs (84 atoms): 471 to 3,932 s each on 8 vCPUs (AMD EPYC, Intel Xeon).", "DD-RSH-CAM band edges of the host in our DFT code (14 atoms): 22 s on 16 vCPUs (AMD EPYC).", "DD-RSH-CAM relaxation of the host's own cell in our DFT code (14 atoms): 86 s on 8 vCPUs (AMD EPYC).", "DD-RSH-CAM band edges of the host in our DFT code (14 atoms): 120 s on 8 vCPUs (Intel Xeon).", "HSE06 single point of a reference in our DFT code, 2 runs (2 to 4 atoms): 26 to 35 s each on 8 vCPUs (AMD EPYC).", "r²SCAN single point, with a search for lower states, in our DFT code, 6 runs (84 atoms): 35 to 170 s each on 8 vCPUs (AMD EPYC, Intel Xeon).", "r²SCAN single point of a reference in our DFT code, 2 runs (2 to 4 atoms): 4 s each on 8 vCPUs (AMD EPYC).", "G₀W₀ of the host in our DFT code (14 atoms): 20 s on 16 vCPUs (Intel Xeon).", "G₀W₀ of a doped supercell in our DFT code, 3 runs (84 atoms): 60 to 288 s each on 16 vCPUs (AMD EPYC, Intel Xeon)."]}